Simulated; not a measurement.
{"series": "surface segregation, as the face changes (dopant: N; crystal: Si; cover: H)", "what_changes": "the face", "about": "These values are gathered from the members' own records, and the series may have further members that aren't given here. A pair of members is compared in the methods that have both. The methods disagree on it if two put it in opposite orders, each by more than any stated margin, and it's otherwise too close to tell if one is within that margin. Signs are counted likewise. A percentage is null where the mean size is within the margin. Agreement between methods doesn't show that they're right.", "quantities": [{"quantity": "the segregation energy from a deep layer to the lowest site in the outermost layer of the atoms that it replaces, with any cover left in place, in eV", "methods_and_checks": ["Plane-wave PAW DFT on slabs in the DFT code, with no zero-point terms. The structures were relaxed with r²SCAN+rVV10, and any other method is a single point on those. This sort of step missed our check against measurements. Against 6 measured segregation enthalpies on Si(001) and Ge(001), r²SCAN+rVV10 was off by 0.29 eV on average (53% of their mean size), and too low in 4. On the same structures the error was 0.30 eV (53%) in HSE06-D3(BJ), 0.26 eV (47%) in rev-vdW-DF2, 0.28 eV (51%) in RPBE. Of 9 differences over 0.3 eV between those cases, r²SCAN+rVV10 had the right sign in 8, and was off by 0.39 eV (72%) on average. The references are all one laboratory's, from growth that may not have reached equilibrium, and no compound was checked. RPBE has no dispersion term, so can put a state that dispersion binds, as it does a large adsorbed molecule, far too high. The methods' agreement is therefore also counted without it. "], "members": [{"member": "(110)", "note": "Its own record lists a doubt. The program warned of one of its states in HSE06-D3(BJ).", "r²SCAN+rVV10": -1.16, "HSE06-D3(BJ)": -1.27, "rev-vdW-DF2": -1.08, "RPBE": -1.09}, {"member": "(111)", "note": "Its own record lists a doubt. The program warned of one of its states in rev-vdW-DF2.", "r²SCAN+rVV10": -0.81, "HSE06-D3(BJ)": -0.89}]}, {"quantity": "the segregation energy from a deep layer to the lowest site in the second outermost layer of the atoms that it replaces, with any cover left in place, in eV", "methods_and_checks": ["Plane-wave PAW DFT on slabs in the DFT code, with no zero-point terms. The structures were relaxed with r²SCAN+rVV10, and any other method is a single point on those. This sort of step missed our check against measurements. Against 6 measured segregation enthalpies on Si(001) and Ge(001), r²SCAN+rVV10 was off by 0.29 eV on average (53% of their mean size), and too low in 4. On the same structures the error was 0.30 eV (53%) in HSE06-D3(BJ), 0.26 eV (47%) in rev-vdW-DF2, 0.28 eV (51%) in RPBE. Of 9 differences over 0.3 eV between those cases, r²SCAN+rVV10 had the right sign in 8, and was off by 0.39 eV (72%) on average. The references are all one laboratory's, from growth that may not have reached equilibrium, and no compound was checked. RPBE has no dispersion term, so can put a state that dispersion binds, as it does a large adsorbed molecule, far too high. The methods' agreement is therefore also counted without it. "], "members": [{"member": "(110)", "note": "Its own record lists a doubt.", "r²SCAN+rVV10": -0.41, "HSE06-D3(BJ)": -0.43, "rev-vdW-DF2": -0.45, "RPBE": -0.32}, {"member": "(111)", "note": "Its own record lists a doubt.", "r²SCAN+rVV10": -0.67, "HSE06-D3(BJ)": -0.68, "rev-vdW-DF2": -0.59, "RPBE": -0.58}], "agreement": {"margin": 0.03, "all methods but RPBE": {"on_each_member's_sign": {"agree": 2, "disagree": 0}, "on_each_pair's_order": {"agree": 1, "disagree": 0}}, "all methods": {"on_each_member's_sign": {"agree": 2, "disagree": 0}, "on_each_pair's_order": {"agree": 1, "disagree": 0}}, "HSE06-D3(BJ) against r²SCAN+rVV10": {"on_each_member's_sign": {"agree": 2, "disagree": 0}, "on_each_pair's_order": {"agree": 1, "disagree": 0}, "mean_difference": -0.015, "mean_absolute_difference_as_percent_of_the_mean_size": 2.8, "mean_absolute_difference_in_changes_between_members_as_percent_of_their_mean_size": 3.8}, "rev-vdW-DF2 against r²SCAN+rVV10": {"on_each_member's_sign": {"agree": 2, "disagree": 0}, "on_each_pair's_order": {"agree": 1, "disagree": 0}, "mean_difference": 0.02, "mean_absolute_difference_as_percent_of_the_mean_size": 11.1, "mean_absolute_difference_in_changes_between_members_as_percent_of_their_mean_size": 46.2}, "RPBE against r²SCAN+rVV10": {"on_each_member's_sign": {"agree": 2, "disagree": 0}, "on_each_pair's_order": {"agree": 1, "disagree": 0}, "mean_difference": 0.09, "mean_absolute_difference_as_percent_of_the_mean_size": 16.7, "mean_absolute_difference_in_changes_between_members_as_percent_of_their_mean_size": 0.0}}}, {"quantity": "the segregation energy from a deep layer to a bare top site, whose covering atom goes to the gas as half a molecule, in eV", "methods_and_checks": ["Plane-wave PAW DFT on slabs in the DFT code, with no zero-point terms. The structures were relaxed with r²SCAN+rVV10, and any other method is a single point on those. This sort of step missed our check against measurements. Against 6 measured segregation enthalpies on Si(001) and Ge(001), r²SCAN+rVV10 was off by 0.29 eV on average (53% of their mean size), and too low in 4. On the same structures the error was 0.30 eV (53%) in HSE06-D3(BJ), 0.26 eV (47%) in rev-vdW-DF2, 0.28 eV (51%) in RPBE. Of 9 differences over 0.3 eV between those cases, r²SCAN+rVV10 had the right sign in 8, and was off by 0.39 eV (72%) on average. The references are all one laboratory's, from growth that may not have reached equilibrium, and no compound was checked. RPBE has no dispersion term, so can put a state that dispersion binds, as it does a large adsorbed molecule, far too high. The methods' agreement is therefore also counted without it. "], "members": [{"member": "(110)", "note": "Its own record lists a doubt.", "r²SCAN+rVV10": -1.97, "HSE06-D3(BJ)": -2.07, "rev-vdW-DF2": -1.88, "RPBE": -1.97}, {"member": "(111)", "note": "Its own record lists a doubt.", "r²SCAN+rVV10": -1.0, "HSE06-D3(BJ)": -0.93, "rev-vdW-DF2": -1.09, "RPBE": -1.3}], "agreement": {"margin": 0.03, "all methods but RPBE": {"on_each_member's_sign": {"agree": 2, "disagree": 0}, "on_each_pair's_order": {"agree": 1, "disagree": 0}}, "all methods": {"on_each_member's_sign": {"agree": 2, "disagree": 0}, "on_each_pair's_order": {"agree": 1, "disagree": 0}}, "HSE06-D3(BJ) against r²SCAN+rVV10": {"on_each_member's_sign": {"agree": 2, "disagree": 0}, "on_each_pair's_order": {"agree": 1, "disagree": 0}, "mean_difference": -0.015, "mean_absolute_difference_as_percent_of_the_mean_size": 5.7, "mean_absolute_difference_in_changes_between_members_as_percent_of_their_mean_size": 17.5}, "rev-vdW-DF2 against r²SCAN+rVV10": {"on_each_member's_sign": {"agree": 2, "disagree": 0}, "on_each_pair's_order": {"agree": 1, "disagree": 0}, "mean_difference": 0.0, "mean_absolute_difference_as_percent_of_the_mean_size": 6.1, "mean_absolute_difference_in_changes_between_members_as_percent_of_their_mean_size": 18.6}, "RPBE against r²SCAN+rVV10": {"on_each_member's_sign": {"agree": 2, "disagree": 0}, "on_each_pair's_order": {"agree": 1, "disagree": 0}, "mean_difference": -0.15, "mean_absolute_difference_as_percent_of_the_mean_size": 10.1, "mean_absolute_difference_in_changes_between_members_as_percent_of_their_mean_size": 30.9}}}]}